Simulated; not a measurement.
{"formula": "BaRuO3", "space_group": "Cm", "property": "relaxed structure and ground state", "method": {"name": "PBE0", "program": "dft", "in_general": "The crystal is relaxed with density functional theory in a plane-wave PAW code, using PBE0, a hybrid functional with a quarter of exact exchange, with spin. DFT starts from a learned potential's guess (PET-MAD or PET-OMat) where that lies near the starting structure, and from the starting structure too where the guess goes far. A few collinear magnetic orders are tried wherever a moment survives, and the relaxation keeps the starting symmetry unless such an order lowers it. All this is at 0 K, for perfectly ordered crystals, without zero-point energy, spin–orbit coupling, a Hubbard U or long-range dispersion forces. Here r²SCAN relaxes each crystal first and searches its magnetic orders. PBE0 then relaxes it again on a coarser k-mesh, and its energy is corrected to the usual mesh by the change that r²SCAN shows between the two. In HSE06, where we tested it, that leaves an error of about 2 meV per atom in an insulator, and up to 20 in a metal. Where both functionals give a crystal no moments and a gap of over 0.15 eV, and r²SCAN shows that the coarser mesh displaces its structure, that is corrected in the same way."}, "caution": "Some of these results are doubtful; see the notes after them.", "values": {"volume_Å3_per_atom": 13.92, "density_g_per_cm3": 6.83, "formation_energy_eV_per_atom": -1.897, "band_gap_eV": 1.14, "least_direct_gap_eV": 1.76, "magnetic_order": "ferrimagnetic", "net_spin_moment_μB_per_formula_unit": 0.67, "largest_atomic_spin_moment_μB": 1.05}, "structure": {"cell": {"a": 9.928, "b": 5.794, "c": 7.959, "beta": 114.22}, "sites": [["Ba", "2a", 0, 0, 0], ["Ba", "2a", 0.2152, 0, 0.6612], ["Ba", "2a", 0.4332, 0, 0.3145], ["Ru", "2a", 0.5995, 0, 0.8072], ["Ru", "2a", 0.721, 0, 0.161], ["Ru", "2a", 0.8292, 0, 0.5087], ["O", "2a", 0.5119, 0, 0.99], ["O", "2a", 0.6983, 0, 0.6477], ["O", "2a", 0.9277, 0, 0.3325], ["O", "4b", 0.1968, 0.2699, 0.3356], ["O", "4b", 0.2357, 0.2681, 0.981], ["O", "4b", 0.4585, 0.2569, 0.6659]], "relaxed_in": "PBE0", "starting_structure": "a calculated one from the Materials Project", "before_relaxation": {"space_group": "R-3m", "cell": {"a": 5.795, "c": 21.589}, "sites": [["Ba", "3a", 0, 0, 0], ["Ba", "6c", 0, 0, 0.2179], ["Ru", "3b", 0, 0, 0.5], ["Ru", "6c", 0, 0, 0.3831], ["O", "9e", 0.5, 0, 0], ["O", "18h", 0.156, 0.844, 0.5585]]}}, "notes_on_the_results": {"notes": ["Relaxed BaRuO₃: space group Cm, 15 atoms in the primitive cell, 13.92 Å³ per atom, 6.83 g/cm³", "The crystal began in space group R-3m with 15 atoms in the primitive cell, and lost some of that symmetry.", "Neighbours: Ba1, Ba2 and Ba3 have 12 O at 2.83 to 3.15 Å. Ru1, Ru2 and Ru3 have 6 O at 1.90 to 2.04 Å [RuO₆ octahedron, angles 82 to 98°]. O1, O3, O4 and O5 have 2 Ru at 1.94 to 2.01 Å (78 to 81° apart) and 4 Ba at 2.86 to 3.03 Å. O2 and O6 have 2 Ru at 1.90 to 2.04 Å (172 to 174° apart) and 4 Ba at 2.83 to 3.15 Å. The shortest Ru–Ru distance is 2.52 Å, Ba–Ru 3.49 Å and Ba–Ba 3.99 Å.", "Formation energy: −1.897 eV per atom, from bcc Ba (space group Im-3m), hcp Ru (space group P6_3/mmc) and O₂ molecules.", "Magnetism: undecided, since the states that were compared may fill their orbitals differently. The results here are for the one that ends lowest, which is ferrimagnetic, with a net moment of 0.67 μB per formula unit (μ₀M = 0.112 T). That doubt is from r²SCAN's search. Spins are opposed in all of the Ru2–Ru3 pairs at 2.52 Å and in all of the Ru1–Ru2 pairs at 2.57 Å. The pairs that O bridges at over 140° are Ru–O–Ru at 3.91 Å (172°) and 4.00 Å (174°), all parallel. The moments within atomic spheres, whose radii are about 0.4 of each atom's shortest bond and so grow with it, are Ru2 −0.96, Ru3 1.05, Ru1 1.01, O6 0.16, O2 0.23, O4 0.04, O3 −0.12 μB. r²SCAN searched the magnetic orders from 21 collinear starts. PBE0 ran three states with opposed spins, and at least the lowest was then relaxed in it, as were parallel spins. In PBE0 it lies 168 meV per magnetic atom below them. Only one of the two has a gap, so they may differ in the state of their orbitals and not just in the coupling of their spins. Their moments differ in size, with 0.24 μB on an atom of Ru for parallel spins and 0.96 for opposed, so they may differ in their spin state too. So that difference isn't given as the energy between orders.", "The d or f electrons can settle in several states. Started from orbitals that a U had ordered, they end 11 meV per atom lower than from the usual start, before PBE0 moves any atom, and that state is given. The U itself isn't in the result.", "PBE0 began from r²SCAN's result, and ran on a coarser k-mesh. r²SCAN makes this crystal a metal, unlike PBE0, so it can't correct the energy for that mesh, which may leave it off by a few meV per atom.", "r²SCAN had relaxed the crystal to 13.81 Å³ per atom.", "Band gap (PBE0): 1.14 eV, indirect, from the zone-boundary point k = (1, 0, −0.5) to the zone-boundary point k = (0, 0, 0.5). Both edges belong to the minority spin. The least direct gap within one spin is 1.76 eV, at a point near k = (0, 0.23, 0.5). Here k is in the reciprocal axes of the conventional cell. On this structure r²SCAN has no gap."]}, "run_times": {"this_calculation": ["r²SCAN single point, 23 runs: from 10 s (15 atoms, 100 k-points, spin-polarised, light settings) to 72 s (15 atoms, 108 k-points, spin-polarised) on 4 vCPUs, summing to 12 min.", "r²SCAN single point, 14 runs (spin-polarised): from 7 s (15 atoms, 108 k-points, light settings) to 68 s (15 atoms, 486 k-points) on 16 vCPUs, summing to 5.6 min.", "r²SCAN relaxation, 2 runs (15 atoms, spin-polarised): 27 s (196 k-points, 6 steps) and 2.5 min (96 k-points, 15 steps) on 4 vCPUs (AMD EPYC 9R45).", "r²SCAN relaxation, 4 runs (spin-polarised): from 4 s (15 atoms, 486 k-points, 2 steps) to 5 s (30 atoms, 108 k-points, 6 steps) on one H100 GPU, summing to 20 s.", "r²SCAN relaxation, 2 runs (15 atoms, spin-polarised): 18 s (108 k-points, 6 steps) and 26 s (196 k-points, 5 steps) on 16 vCPUs (AMD EPYC).", "r²SCAN single point (30 atoms, 50 k-points, spin-polarised, light settings): 25 s on 4 vCPUs (AMD EPYC 9R45).", "r²SCAN+U single point, 5 runs (15 atoms, spin-polarised): from 18 s (50 k-points) to 3.1 min (108 k-points, light settings) on 4 vCPUs (AMD EPYC), summing to 6.3 min.", "r²SCAN+U single point, 3 runs (30 atoms, spin-polarised, light settings): from 34 s (49 k-points) to 4.8 min (54 k-points) on 16 vCPUs (AMD EPYC), summing to 6.8 min.", "r²SCAN+U search for the lowest filling of the orbitals, 2 runs (15 atoms, 16 k-points, spin-polarised, light settings): 2.6 to 4.0 min each on 4 vCPUs (AMD EPYC).", "r²SCAN+U single point, 11 runs (15 atoms): from 8 s (108 k-points, light settings) to 2.1 min (108 k-points, spin-polarised, light settings) on 4 vCPUs (AMD EPYC), summing to 7.5 min.", "r²SCAN+U single point, 6 runs (spin-polarised): from 28 s (30 atoms, 49 k-points, light settings) to 3.0 min (15 atoms, 196 k-points) on 16 vCPUs, summing to 8.4 min.", "PBE0 single point, 7 runs (15 atoms, 108 k-points, spin-polarised): 11 min to 2.4 h each on 16 vCPUs, summing to 4.4 h.", "PBEsol+U single point, 15 runs (15 atoms, spin-polarised): from 5 s (15 k-points) to 27 s (16 k-points) on 4 vCPUs, summing to 3.1 min.", "PBEsol+U search for the lowest filling of the orbitals, 4 runs (15 atoms, spin-polarised, light settings): from 50 s to 4.2 min (both of those: 15 k-points) on 4 vCPUs (AMD EPYC), summing to 10 min.", "PBEsol+U single point (15 atoms, 16 k-points, spin-polarised): 17 s on 4 vCPUs (AMD EPYC).", "PBE0 single point, 2 runs (15 atoms, spin-polarised): 74 s (75 k-points) and 11 min (108 k-points) on 16 vCPUs (AMD EPYC).", "PBE0 relaxation, 3 runs (15 atoms, 108 k-points, spin-polarised): from 42 min (6 steps) to 2.2 h (15 steps) on 16 vCPUs, summing to 4.0 h.", "PBE0 relaxation (15 atoms, 108 k-points, spin-polarised, 7 steps): 4.5 min on 16 vCPUs (AMD EPYC).", "PBE0 relaxation, unfinished (15 atoms, 108 k-points, spin-polarised): 5.0 h on 16 vCPUs (AMD EPYC).", "r²SCAN single point with band energies, 2 runs (15 atoms, 486 k-points, spin-polarised): 74 s (bands at 300 k-points) and 80 s (bands at 51 k-points) on 16 vCPUs.", "PBE0 single point with band energies (15 atoms, 75 k-points, bands at 10 k-points, spin-polarised): 2.6 min on 16 vCPUs (AMD EPYC).", "Together these used 228 vCPU-hours and 20 s of an H100."]}}